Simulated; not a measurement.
{"formula": "Na2CdGe2S6", "space_group": "Cc", "property": "the band gap in LAK, TASK, mTASK or HLE17, semilocal stand-ins for a hybrid", "method": {"name": "a meta-GGA made for gaps, starting from the crystal as relaxed in r²SCAN", "program": "VASP 6.6.1", "settings": {"functional": "LAK"}, "run_in": "LAK", "in_general": "Each meta-GGA is self-consistent on the ground state's structure and magnetic order, without spin–orbit coupling. Against measured gaps, our mean signed errors for s–p semiconductors and for insulators over 4.5 eV were: TASK +0.1 and −0.5 eV, mTASK +0.4 and +0.5, LAK −0.2 and −2.4, HLE17 −0.3 and −1.7, and r²SCAN −0.6 and −2.5. All were low for oxides with empty d shells, and TASK averaged −0.7 in oxides and fluorides. VASP gives the levels, and our own scripts find the band edges. Any check in GPAW calls Libxc through a wrapper of our own for LAK and HLE17, and makes some of its PAW files afresh."}, "structure": {"cell": {"a": 7.338, "b": 12.692, "c": 11.657, "beta": 98.74}, "sites": [["Na", "4a", 0, 0.0091, 0], ["Na", "4a", 0.109, 0.3001, 0.6366], ["Cd", "4a", 0.1693, 0.2503, 0.2895], ["Ge", "4a", 0.0419, 0.6385, 0.512], ["Ge", "4a", 0.3565, 0.0234, 0.7637], ["S", "4a", 0.0962, 0.0553, 0.2746], ["S", "4a", 0.1125, 0.4327, 0.8468], ["S", "4a", 0.304, 0.3417, 0.1265], ["S", "4a", 0.3497, 0.1864, 0.8159], ["S", "4a", 0.3707, 0.2804, 0.485], ["S", "4a", 0.3908, -0.0012, 0.575]], "relaxed_in": "r²SCAN", "starting_structure": "a measured one from the Crystallography Open Database"}, "values": {"band_gap_in_LAK_in_eV": 3.07, "excess_of_the_least_direct_gap_over_the_band_gap_in_LAK_in_eV": 0}, "notes_on_the_results": {"notes": ["Band gap in LAK, by VASP, on the structure that r²SCAN gave: 3.07 eV, direct, at Γ.", "Band gap in r²SCAN itself, by our DFT code in the ground state: 2.80 eV, direct, at Γ."]}, "run_times": {"this_calculation": ["VASP, LAK ground state and band-edge search (22 atoms, 18 k-points): 9.7 min on 16 vCPUs (AMD EPYC)."]}}